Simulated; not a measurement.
{"material": "amorphous Hf₅₀La₃₉Si₁₁ oxynitride with 26% N", "nominal_atomic_percent": {"Hf": 19.25, "La": 15.02, "N": 15.99, "O": 45.51, "Si": 4.24}, "how_its_cells_were_made": "The learned potential PET-MAD-S 1.6 cooled 6 melts of about 100 atoms (starting temperature 4200 to 4500 K) at 97 to 280 K/ps, with its pressure corrected to DFT's, to 45% of their starting temperature, and then to 300 K in a few ps. VASP, in r²SCAN+rVV10 without spin, then relaxed each glass's atoms and volume at 0 K. Springs kept the hot anions from pairing. So fast a quench leaves more disorder than a real glass has, and the composition may really crystallise or unmix.", "cell": "Number 6 of 6. One cell's values scatter about the glass's.", "atoms_in_the_cell": {"Hf": 20, "La": 14, "N": 16, "O": 45, "Si": 4}, "structure": {"method": "A learned potential's quench, last relaxed in r²SCAN+rVV10 by our DFT code.", "cubic_cell_side_angstrom": 11.2, "positions_angstrom": {"Hf": [[0.47, 10.21, 3.44], [5.31, 5.16, 0.23], [7.45, 4.48, 9.2], [1.09, 8.64, 11.15], [5.12, 5.0, 3.34], [5.9, 1.93, 3.28], [8.28, 5.07, 1.89], [0.25, 4.82, 3.62], [2.26, 1.99, 2.04], [10.96, 0.76, 7.2], [4.13, 10.45, 3.92], [10.48, 7.48, 2.25], [6.53, 2.26, 0.06], [6.59, 8.64, 8.08], [5.81, 7.82, 5.05], [10.23, 3.07, 10.25], [0.93, 0.44, 10.15], [0.54, 8.91, 8.05], [3.34, 10.51, 7.2], [6.84, 8.08, 2.02]], "La": [[9.8, 1.75, 2.17], [9.11, 7.05, 10.13], [3.23, 3.23, 9.5], [3.36, 2.81, 6.01], [2.3, 7.5, 4.68], [7.99, 10.91, 5.52], [0.42, 5.11, 7.78], [1.72, 5.52, 0.54], [6.24, 1.71, 7.96], [8.17, 3.54, 5.46], [3.5, 6.86, 8.5], [8.78, 10.97, 9.65], [9.28, 7.32, 5.54], [4.6, 10.02, 10.96]], "N": [[7.53, 6.48, 8.33], [11.07, 6.99, 0.41], [6.55, 4.13, 7.25], [5.62, 3.54, 9.91], [3.89, 5.76, 1.92], [10.8, 1.59, 8.95], [1.51, 10.97, 8.09], [2.27, 9.59, 3.71], [5.38, 7.1, 7.05], [7.44, 5.29, 11.09], [9.67, 5.7, 3.35], [4.8, 8.4, 2.95], [6.21, 11.01, 3.59], [1.45, 7.65, 9.37], [3.65, 5.38, 10.31], [7.37, 1.38, 1.76]], "O": [[1.15, 3.71, 2.03], [2.78, 8.02, 0.94], [0.09, 0.53, 4.95], [4.53, 3.27, 4.11], [2.21, 1.81, 0.01], [7.21, 6.01, 5.48], [10.78, 8.53, 4.23], [8.61, 7.27, 1.39], [4.65, 9.37, 5.64], [0.78, 4.06, 9.99], [4.01, 1.3, 7.89], [10.98, 9.84, 9.99], [0.02, 9.34, 1.68], [7.29, 3.73, 3.28], [10.46, 1.13, 0.11], [7.44, 8.7, 6.28], [5.86, 0.65, 10.39], [6.63, 1.84, 5.26], [7.74, 8.92, 9.73], [10.49, 2.98, 4.26], [9.51, 3.71, 0.94], [10.03, 10.16, 7.38], [7.49, 8.25, 3.85], [2.71, 4.59, 7.59], [5.36, 3.4, 1.46], [2.35, 10.33, 10.87], [7.19, 9.91, 1.2], [0.8, 2.53, 6.44], [6.53, 6.03, 2.36], [8.92, 10.89, 3.14], [8.11, 2.37, 9.89], [4.62, 9.4, 8.65], [2.18, 8.67, 6.81], [10.57, 7.29, 7.51], [7.1, 10.76, 7.85], [5.31, 7.58, 0.51], [3.99, 1.0, 2.63], [4.45, 6.24, 4.7], [3.42, 0.41, 5.5], [0.83, 0.76, 2.36], [1.06, 6.48, 2.85], [0.66, 5.52, 5.42], [1.88, 2.53, 4.15], [9.53, 4.49, 8.94], [9.08, 1.55, 6.54]], "Si": [[4.09, 7.45, 1.71], [6.56, 5.85, 7.04], [0.52, 2.1, 4.9], [7.43, 11.0, 2.41]]}}, "density": {"method": "The volume that VASP's r²SCAN+rVV10 gave after the learned potential's quench.", "known_error": "It was 4% from the measured density (root mean square) in 45 oxide glasses and dense films.", "g_per_cm3": 7.77}, "thermal_conductivity": {"method": "Calculated by the harmonic theory of Allen and Feldman, in r²SCAN+rVV10 without spin, by our plane-wave PAW DFT code. That relaxed the cell's atoms again at its volume, to 0.003 eV/Å, and found its force constants by perturbation theory, at 500 eV and Γ. They were interpolated to 4×4×4 wavevectors, with the long-ranged forces of the Born charges. A mode's diffusivity sums its couplings to the others by the heat flux, and we gave that sum's delta function a Gaussian's standard deviation of 1 meV, which is four spacings of the lower half of the modes. The modes have Bose–Einstein statistics, and the structure is frozen at every temperature. Anharmonicity, the long free paths of sound waves, any electrons' heat and a film's interfaces are left out.", "known_error": "It usually reads low, and it failed its check on films. For about 55 bulk oxide glasses at room temperature, it gave a median 0.8 of the measured value, and 0.65 to 1.1 for eight in ten. About a quarter of those were measured as diffusivities, which we multiplied by our own heat capacities. For 19 oxide and nitride films the median was 0.8 too, but that range was 0.5 to 1.6, and it predicted the changes between one laboratory's films no better than assuming none. In–Zn and In–Ga–Zn oxides read 0.45 to 0.75, and no oxide of Hf or Zr could be checked. Other temperatures are nearly unchecked, and the cold values can be much lower still, as Si₃N₄'s was at 100 K.", "at_300_k_w_per_m_k": 0.729, "along_x_y_and_z_at_300_k_w_per_m_k": [0.678, 0.777, 0.733], "by_temperature_w_per_m_k": {"100 K": 0.397, "150 K": 0.525, "200 K": 0.618, "250 K": 0.683, "300 K": 0.729, "400 K": 0.786, "500 K": 0.817, "600 K": 0.836}}, "dielectric_response": {"method": "Perturbation theory in r²SCAN+rVV10 by our DFT code, on a shifted 2×2×2 mesh, with the ions' part from the harmonic modes at Γ. One soft mode can dominate that part in a cell.", "known_error": "These weren't themselves checked against measurements. In 356 oxide cells both constants were a median 2% above those of a method in VASP, whose static constant erred by about 25% against measured oxides. That one was 1.6 to 1.8 times too high for five of nine films with much La or Zr, and only 0.4 to 0.6 of the four highest measured constants, those of Nb₂O₅, SrTa₂O₆, LaLuO₃ and a bismuth borate.", "electronic_dielectric_constant": 4.86, "static_dielectric_constant": 23.8, "mean_born_charges_e": {"Hf": 4.7, "La": 4.24, "N": -3.12, "O": -2.57, "Si": 3.03}}, "notes_on_the_results": {"remarks": ["1 of the 6 melts showed Bragg peaks at first, and ended amorphous only when cooled again, faster."]}, "run_times": ["r²SCAN+rVV10 relaxation, perturbation theory with a field and Allen–Feldman sums in our DFT code (99 atoms): 837 s on 16 vCPUs (AMD EPYC)."]}